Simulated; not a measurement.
{"formula": "Tl2CuF4", "space_group": "I4/mmm", "property": "relaxed structure and formation energy", "method": {"name": "r²SCAN", "program": "our DFT code", "known_error": "On oxides and halides in our tests, it missed measured formation enthalpies by 0.07 eV per atom and volumes by 1% on average. Its competing phases and elements may have used any of our builds. Put on one zero, their energies agreed within 0.13 meV per atom in nine of ten, but about one magnetic run in fifty ended in another state."}, "notes": ["A learned potential took the relaxation's first steps, and DFT finished it. No distortion of lower symmetry was looked for, except any that an order of spins or orbitals brings, so the crystal may be unstable against one.", "The values with spin–orbit coupling rest on a further run, with no atom moved and the spins started along c. All the others leave it out. In our tests on six compounds, our DFT code and VASP differed by 0.01 eV per atom on average in the coupling's effect on the formation energy.", "The hull is built from a list of measured and predicted phases of these elements, in the same method. Most of those were relaxed by a learned potential and then loosely by DFT, which in a few left the potential's cell as it was.", "In our tests the cohesive energies of 22 transition metals missed by 0.4 eV per atom on average, and a compound carries its elements' errors in proportion.", "Without spin–orbit coupling, which lowers free atoms of Tl, Pb, Bi and Po, the cohesive energy is too high.", "A label such as F1 counts that element's sites, in the structure's order.", "The formation energy is relative to hcp Tl, fcc Cu and F₂ molecules.", "The relaxed crystal is itself among the listed phases, one from the Materials Project.", "Its gap is called direct or indirect in the zone of the magnetic cell, which is twice as large as the crystal's primitive cell and folds its bands.", "r²SCAN can choose the wrong magnetic order, or give one to a crystal that really has none."], "caution": "Some of these results are doubtful; see the notes after them.", "structure": {"cell": {"a": 4.187, "c": 13.504}, "sites": [["Tl", "4e", 0, 0, 0.3569], ["Cu", "2a", 0, 0, 0], ["F", "4c", 0, 0.5, 0], ["F", "4e", 0, 0, 0.1394]], "relaxed_in": "r²SCAN", "before_relaxation": {"source": "a calculated one from the Materials Project", "space_group": "I4/mmm", "cell": {"a": 4.167, "c": 13.422}, "sites": [["Tl", "4e", 0, 0, 0.3554], ["Cu", "2a", 0, 0, 0], ["F", "4c", 0, 0.5, 0], ["F", "4e", 0, 0, 0.1411]]}}, "values": {"formation_energy_eV_per_atom": -1.897, "energy_above_hull_meV_per_atom": 13, "cohesive_energy_eV_per_atom": 3.55, "band_gap_eV": 0.59, "gap_is_direct": false, "least_direct_gap_eV": 1.02, "density_g_per_cm3": 7.69, "volume_Å3_per_atom": 16.91, "magnetic_order": "antiferromagnetic", "kind_of_order_is_decided_in_this_method": true, "net_moment_μB_per_formula_unit": 0.0, "formation_energy_with_spin_orbit_eV_per_atom": -1.842, "band_gap_with_spin_orbit_eV": 0.58, "dimensions_of_bonding": 3, "is_polar": false, "nearest_neighbours_Å": {"Cu–F": 1.88, "Tl–F": 2.85}, "neighbours": {"Tl": "9 F (4 at 2.85, 1 at 2.94 and 4 at 2.96 Å)", "Cu": "6 F (2 at 1.88 and 4 at 2.09 Å) [CuF₆ octahedron, uneven bonds]", "F1": "2 Cu at 2.09 Å (180° apart) and 4 Tl at 2.85 Å", "F2": "1 Cu at 1.88 Å and 5 Tl (1 at 2.94 and 4 at 2.96 Å)"}, "shortest_distances_of_other_pairs_Å": {"Tl–Cu": 3.54, "Tl–Tl": 3.86}, "lowest_mixture_of_other_formulas": [{"formula": "TlCuF3", "space_group": "I4/mcm", "share_of_atoms": 0.714, "formation_energy_eV_per_atom": -1.91, "structure_is_from": "our own calculations"}, {"formula": "TlF", "space_group": "Pbcm", "share_of_atoms": 0.286, "formation_energy_eV_per_atom": -1.882, "structure_is_from": "the Materials Project"}], "energy_above_that_mixture_meV_per_atom": 4}, "notes_on_the_results": {"notes": ["Through its 9 F, Tl shares faces with 5 Tl and 4 Cu, edges with 4 Tl, and corners with 8 Tl and 1 Cu. Through its 6 F, Cu shares faces with 8 Tl, and corners with 2 Tl and 4 Cu (Cu–F–Cu 180°).", "The crystal lies 13 meV per atom above another structure of this formula, one from our own calculations in space group Cmce. That structure has a formation energy of −1.911 eV per atom and 16.9 Å³ per atom, and is listed with 14 atoms in its primitive cell. On its own mesh of k-points, that structure's gap is 1.4 eV in r²SCAN (a full calculation may find another magnetic order, and a gap that differs by about 1 eV).", "In its magnetic order, a distortion strains the crystal by up to 1.8%, which is averaged out in the structure that is given. Before that averaging, Cu has 6 F (2 at 1.88, 2 at 2.06 and 2 at 2.13 Å).", "Without a U, the gap in r²SCAN of a compound with moments on an open d shell can be several times too narrow."]}, "run_times": {"relaxation_and_ground_state": ["Our DFT code, r²SCAN single point, 7 runs: from 7 s (7 atoms, 243 k-points, light settings) to 22 s (14 atoms, 128 k-points, spin-polarised, light settings) on 4 vCPUs (Intel Xeon), summing to 89 s.", "Our DFT code, r²SCAN single point, 2 runs (14 atoms, 144 k-points, spin-polarised, light settings): 9 to 10 s each on 16 vCPUs (Intel Xeon).", "Our DFT code, r²SCAN relaxation, 4 runs (spin-polarised): from 7 s (7 atoms, 400 k-points, 8 steps) to 23 s (14 atoms, 96 k-points, 7 steps) on 16 vCPUs, summing to 69 s.", "Our DFT code, r²SCAN single point with band energies, 4 runs (14 atoms, spin-polarised): from 11 s (60 k-points, bands at 12 k-points) to 64 s (400 k-points, bands at 179 k-points) on 16 vCPUs (Intel Xeon), summing to 2.2 min.", "Our DFT code, r²SCAN+SOC single point with band energies (14 atoms, 60 k-points, bands at 12 k-points): 36 s on 16 vCPUs (Intel Xeon).", "Together these used 75 vCPU-minutes."]}}